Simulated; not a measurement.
{"formula": "Ca3PbS4", "space_group": "Pmmm", "property": "band gap", "method": {"name": "HSE06, without phonons or spin–orbit coupling, but for the values that name the coupling", "program": "dft", "known_error": "In our tests on 56 compounds of Tl, Pb or Bi, HSE06 without spin–orbit coupling missed the measured gap by 0.5 eV on average, and was usually too wide."}, "notes": ["The change that spin–orbit coupling makes to the gap is from HSE06 made self-consistent with it.", "In our tests on 16 gaps under 4 eV, HSE06 with the coupling was 0.2 eV narrower than measured on average, and it can be 1 eV narrower in an ionic crystal.", "Coordinates of k are in the reciprocal axes of the conventional cell."], "structure": {"cell": {"a": 4.074, "b": 5.782, "c": 8.195}, "sites": [["Ca", "1a", 0, 0, 0], ["Ca", "2t", 0.5, 0.5, 0.2471], ["Pb", "1c", 0, 0, 0.5], ["S", "1e", 0, 0.5, 0], ["S", "1g", 0, 0.5, 0.5], ["S", "2s", 0.5, 0, 0.238]], "relaxed_in": "r²SCAN", "starting_structure": "a calculated one, made by putting other elements into a structure from the Materials Project or the Crystallography Open Database and relaxing it with the learned potential PET-OMat"}, "values": {"band_gap_eV": 2.67, "gap_type": "indirect", "valence_top_at": "zone-boundary point k = (0, 0.5, 0.5)", "conduction_bottom_at": "Γ", "least_direct_gap_eV": 2.85, "least_direct_gap_at": "zone-boundary point k = (0, 0.5, 0.5)", "band_gap_with_spin_orbit_eV": 2.08, "gap_type_with_spin_orbit": "direct, or nearly so", "least_direct_gap_with_spin_orbit_eV": 2.08}, "ground_state": {"method": "r²SCAN", "program": "dft", "energy_above_hull_meV_per_atom": 17, "band_gap_eV": 2.21, "band_gap_with_spin_orbit_eV": 1.8, "magnetic_order": "none"}, "run_times": {"this_property": ["HSE06 single point with band energies, 2 runs (8 atoms): 10 s (16 k-points, bands at 1 k-point) and 23 s (64 k-points, bands at 3 k-points) on 16 vCPUs (Intel Xeon).", "HSE06+SOC single point with band energies (8 atoms, 16 k-points, bands at 1 k-point): 17 s on 16 vCPUs (AMD EPYC).", "Together these used 13 vCPU-minutes."]}}